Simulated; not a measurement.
{"formula": "ZrTaNb2", "space_group": "P4/mmm", "property": "optical response and colour of a metal", "method": {"name": "r²SCAN", "program": "dft", "known_error": "In our tests on 21 metals, its reflectance near 633 nm missed the measured one by 4 percentage points in the median, but by 19 to 28 in copper, TiN and AuAl₂, and in an earlier test by 38 in VN."}, "notes": ["The spectrum is that of independent particles, without local fields or spin–orbit coupling. The free electrons' damping isn't calculated, but taken as 0.1 eV. The transitions between bands are smeared by 0.1 eV, and their lifetimes, which would smooth peaks and dips, are left out.", "A reflectance is a flat surface's at normal incidence, and the colour is that of its mirror reflection in daylight. They and ε are means over polarisations. The film is free-standing and has that mean ε, and the sunlight is AM1.5G. The sphere is far smaller than the wavelength, and a value for a range is a mean over photon energy.", "The lowest plasmon is taken as the first energy at which ε₁ rises through zero with an ε₂ under 2, or under 5 if that zero is sharp. The strongest peak of energy loss can lie far higher. Over 8 eV ε₁ often grazes zero, so the plasmon can be many eV wide, and another zero could have counted. Its energy hasn't been tested against measurement."], "structure": {"cell": {"a": 3.339, "c": 6.902}, "sites": [["Zr", "1a", 0, 0, 0], ["Ta", "1b", 0, 0, 0.5], ["Nb", "2h", 0.5, 0.5, 0.2722]], "relaxed_in": "r²SCAN", "starting_structure": "a calculated one from the Alexandria database"}, "values": {"unscreened_plasma_energy_of_free_electrons_eV": 6.86, "least_unscreened_plasma_energy_over_polarisations_eV": 5.89, "polarisation_of_plasmon_and_onset": "across c", "lowest_plasmon_eV": 13.07, "interband_onset_eV": null, "reflectance_percent": {"450 nm": 49, "550 nm": 49, "633 nm": 63, "650 nm": 66}, "permittivity_at_633_nm": {"ε1": -8.4, "ε2": 13}, "interband_ε2": {"0.5 eV": 98, "0.75 eV": 37, "1 eV": 39, "1.25 eV": 26, "1.5 eV": 21, "2 eV": 12, "3 eV": 16, "5 eV": 16}, "plasmonic_quality_−ε1/ε2_at_633_nm": 0.67, "colour_CIELAB": {"L*": 77, "a*": 8, "b*": 3, "C*": 9}, "sunlight_absorbed_by_an_opaque_piece_percent": 32, "daylight_through_a_10_nm_film_percent": 32, "width_of_hyperbolic_range_eV": 0.0, "absorption_of_a_small_sphere_in_water_um2_per_um3": {"400 to 700 nm": 17, "700 to 1350 nm": 3.3}, "mean_interband_ε2_from_800_to_2500_nm": 37}, "ground_state": {"method": "r²SCAN", "program": "dft", "energy_above_hull_meV_per_atom": 79, "magnetic_order": "none"}, "notes_on_the_results": {"notes": ["The free electrons' plasma energy is 6.86 eV (7.3 across c and 5.9 along c). The plasmon is given for light polarised across c, where the crystal conducts best. That polarisation's ε₁ first rises through zero at 2.41 eV, but with an ε₂ of 13 that is too damped to count as a plasmon. The lowest zero that is sharp, or has little loss, is the plasmon at 13.07 eV.", "Up to 8 eV, the mean ε₂ of the transitions between bands has local peaks of 16 at 2.9 eV and 20 at 4.5 eV. For light polarised across c, the ε₂ of the transitions between bands is already over 1 at 0.3 eV, the lowest energy that is looked at, so no onset is given. A clear window, in which it stays under 1 just above the plasmon, is looked for only where the plasmon lies under 5 eV.", "Between 0.5 and 5 eV, a small sphere of it in water absorbs with its most prominent peak at 3.80 eV, where its cross-section for each volume is 27 μm² per μm³ and ε is 0.92 + 14i for the polarisation that absorbs most. By 5 eV that cross-section has risen further, to 33. The sphere's plasmon needs ε₁ near −3.5 and a small ε₂.", "From 2.77 eV to 3.49 eV, ε₁ is negative for one polarisation and positive for another, and that is the widest of several such stretches. But to count as hyperbolic it has to be larger in size than ε₂ in both, and no such range is 0.05 eV wide. Within that stretch it comes nearest at 2.97 eV, where ε is 1.2 + 16i across c and −1.2 + 17i along c."]}, "run_times": {"this_property": ["r²SCAN single point with independent-particle optics (4 atoms, 810 k-points, 405-point k-mesh for the optics, 71 bands, k·p interpolation between the k-points): 66 s on 4 vCPUs (Intel Xeon)."]}}